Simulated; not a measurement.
{"layers_of": "Ti", "formula": "Ti", "series": "Only the coverage changes.", "face": "C49-TiSi₂(021)", "about": "Part of a network of reactions for the thermal atomic layer deposition of TiSi2 on itself. The slab was cut from the crystal at rev-vdW-DF2's lattice (a = 3.537, b = 13.585, c = 3.572 Å), and is 8.6 Å thick, with its lowest 56% of atoms held and Si outermost. In rev-vdW-DF2 it had the lowest surface energy, by only 0.1%, of 34 endings of 9 low-index faces that aren't polar, each in its smallest cell, at chemical potentials midway between those of the film's equilibria with its two neighbouring solids. In rev-vdW-DF2's tests of this slab with Cl, CO and an adatom, a finer k-mesh than the energies' moved an energy of adsorption by up to 0.010 eV (0.7%), a wider cell (where the site was the same) by 0.01 eV (0.8%), and more held layers by 0.04 eV (3.3%), where the percentages are of those energies' mean size. By rev-vdW-DF2's static energies this ending would take up more Si even at the film's Si-poor limit, so a lone fragment here binds to a face that would probably be partly covered. The solid TiSi2 of a cycle's reactions is the usual form, against which this one's static energy is -0.015 eV an atom in rev-vdW-DF2. The film is taken to be this form of the crystal, though it may grow in another, or be amorphous.", "method": "Plane-wave PAW DFT in our DFT code. rev-vdW-DF2 made the structures and vibrations, from starts that learned potentials proposed, and r²SCAN+rVV10, optB88-vdW and RPBE are single points on those structures. optB88-vdW is close kin to rev-vdW-DF2, so their agreement shows little. RPBE has no dispersion, so it binds large fragments too weakly, to the slab and to each other. A star marks what is adsorbed. Energies are electronic, with no zero-point energy unless they say so. PET-MAD ran with D3 dispersion. The slab is Ti30Si60, with its lowest 50 atoms held, in a cell of 1.36 nm² by 25 Å, with a dipole correction. Its k-mesh is 2×2 shifted for structures and 3×3 for energies, which are extrapolated from a Gaussian smearing of 0.2 eV. Each energy had a search for lower electronic states. rev-vdW-DF2's also tested for a magnet, and the other methods have spin only where it found one. But r²SCAN+rVV10, which favours magnets, was tried with spin on this layer in any case. Each layer is the lowest that was found with every copy whole and touching the slab, and with no atom of the slab over about 1.8 Å from its site. It has to repeat with the cell, so an order that doesn't fit is missed. Copies may not come within bonding distance, of about 1.25 single bonds, except by metal, Si or B atoms, or as bare P. Nothing here tests a layer against breaking up, or against a compound of the film.", "known_errors": ["Against 9 binding energies of H, O and small molecules on Ru, Rh and Ir, derived from measurements, the mean absolute error was 0.33 eV (29% of the mean size) in rev-vdW-DF2, 0.49 (43%) in r²SCAN+rVV10, 0.33 (29%) in optB88-vdW and 0.29 (25%) in RPBE. In rev-vdW-DF2, all of them were too strong. RPBE's error is mostly that of NH₃ and two alkanes, which it binds too weakly or not at all. In rev-vdW-DF2, 7 differences between them of over 0.2 eV (0.61 on average) were 25% off, and 100% had the right sign. So rev-vdW-DF2 missed our pass mark (0.2 eV and 25%, with differences under 50% off and 85% right in sign). Trends between faces are barely tested. No measured case had a halogen, a precursor or a large ligand, or was on Mo or a compound.", "Against the 7 densest layers seen in vacuum on Ru and Rh, the mean absolute error was 0.10 of a layer (17% of the mean size) in rev-vdW-DF2, 0.14 (23%) in r²SCAN+rVV10, 0.10 (17%) in optB88-vdW and 0.08 (14%) in RPBE. Ours end where one more molecule binds by under 30 kT, partly at assumed temperatures, and Cl's and Br's were 56% and 31% too dense in rev-vdW-DF2, though slow sticking may limit the measured ones. Against 2 measured falls of binding with coverage on Ru, the mean absolute error was 0.18 eV (41% of the mean size) in rev-vdW-DF2, 0.15 (34%) in r²SCAN+rVV10, 0.18 (40%) in optB88-vdW and 0.07 (16%) in RPBE. So rev-vdW-DF2 met our pass mark (20% in the layers, and 0.2 eV and 50% in the falls). No measured case was of a large ligand, or on Mo or a compound.", "For 42 random fragments and faces, a search twice as long from another seed differed by 0.010 eV a copy on average over 216 counts (4% of their mean change with coverage), and 0.24 at worst, where no atom of the slab had moved by over 0.8 Å. Where one had, it was 0.037 eV a copy on average over 69 counts (11% of their mean change with coverage), and 0.23 at worst.", "In 54 random cases with no spin in the narrower cells, VASP's r²SCAN+rVV10 gave the changes in a copy's mean energy with coverage within 0.011 eV of this program's on average (2.4% of their mean size), and 0.05 eV at worst."], "search": "At each count the learned potential PET-MAD began 64 to 80 relaxations, of ordered and random arrangements and of changes to the lowest. Another learned potential also ranked the lowest, with short anneals. DFT relaxed up to 4 of each count, and a lower one may exist.", "reaction": "Ti(solid) → Ti*", "how_to_read": "A further copy's energy is the mean for those added since the row before. Structures have z from the clean slab's highest atom. Only the last listed copy vibrates, with everything else still, and it needn't be a typical one.", "clean_face_in_rev-vdW-DF2": {"sides_Å": [[11.71, 0.0], [-1.65, 11.59]], "repeats_of_its_smallest_cell": 5, "work_function_eV": 4.95, "highest_atoms_Å": "Si 8.72 1.95 -2.32; Si 6.04 4.27 -2.32; Si 9.74 11.22 -2.32; Si 0.70 8.90 -2.32; Si 3.37 6.58 -2.32; Si 4.95 11.10 -1.83; Si 3.93 1.83 -1.83; Si 7.62 8.78 -1.83; Si 10.29 6.46 -1.83; Si 1.26 4.14 -1.83; Ti 3.24 9.13 -1.30; Ti 0.57 11.44 -1.30; Ti 5.91 6.81 -1.30; Ti 8.58 4.49 -1.31; Ti 11.25 2.17 -1.31; Ti 6.46 2.05 -1.03; Ti 3.79 4.37 -1.03; Ti 7.48 11.32 -1.03; Ti 10.16 9.00 -1.03; Ti 1.12 6.68 -1.03; Si 4.80 0.13 -0.28; Si 2.12 2.45 -0.28; Si 5.81 9.41 -0.28; Si 8.49 7.08 -0.28; Si -0.55 4.76 -0.28; Si 0.87 9.10 0.00; Si 9.91 11.42 0.00; Si 3.55 6.78 0.00; Si 6.22 4.46 0.00; Si 8.89 2.14 0.00"}, "layers": [{"copies": 1, "per_nm²": 0.7, "each_further_copy_eV": {"rev-vdW-DF2": -0.47, "r²SCAN+rVV10": -0.6, "optB88-vdW": -0.43, "RPBE": -0.48, "range": "0.17 eV, 34% of their mean size (0.17 eV without RPBE)", "signs": "agree"}, "in_rev-vdW-DF2": {"copies_by_their_bonds": {"Ti to 4 Si and 2 Ti": 1}, "bonds_to_the_slab_Å": {"Ti–Si": "2.47 to 2.80", "Ti–Ti": "2.76"}, "mean_bader_charge_e": 0.95, "work_function_eV": 4.55, "largest_move_of_a_slab_atom_Å": 0.19, "the_last_copy's_wavenumbers_cm-1": "180 233 237", "structure_Å": "Ti 7.99 9.21 0.52"}}, {"copies": 5, "per_nm²": 3.7, "each_further_copy_eV": {"rev-vdW-DF2": -0.23, "r²SCAN+rVV10": -0.28, "optB88-vdW": -0.19, "RPBE": -0.2, "range": "0.09 eV, 40% of their mean size (0.09 eV without RPBE)", "signs": "agree"}, "mean_of_all_copies_eV": {"rev-vdW-DF2": -0.28, "r²SCAN+rVV10": -0.34, "optB88-vdW": -0.24, "RPBE": -0.26}, "in_rev-vdW-DF2": {"copies_by_their_bonds": {"Ti to 4 Si and 2 Ti": 5}, "bonds_to_the_slab_Å": {"Ti–Si": "2.49 to 2.76", "Ti–Ti": "2.72"}, "to_the_nearest_other_copy_Å": "3.54", "mean_bader_charge_e": 0.88, "work_function_eV": 3.71, "largest_move_of_a_slab_atom_Å": 0.27, "the_last_copy's_wavenumbers_cm-1": "173 210 219", "structure_Å": "Ti 8.06 9.28 0.53; Ti 1.69 4.65 0.53; Ti 4.36 2.33 0.53; Ti 5.38 11.60 0.53; Ti 10.73 6.96 0.53"}}, {"copies": 7, "per_nm²": 5.2, "mean_of_all_copies_eV": {"rev-vdW-DF2": -0.19, "r²SCAN+rVV10": -0.27, "optB88-vdW": -0.17, "RPBE": -0.19}, "in_rev-vdW-DF2": {"copies_by_their_bonds": {"Ti to 4 Si and 2 Ti": 3, "Ti to 4 Si and 1 Ti": 2, "Ti to 3 Si and 2 Ti": 2}, "bonds_to_the_slab_Å": {"Ti–Si": "2.48 to 2.86", "Ti–Ti": "2.54 to 3.01"}, "to_the_nearest_other_copy_Å": "2.99 to 3.90", "contacts_of_bonding_length_between_copies": {"Ti–Ti": 4}, "mean_bader_charge_e": 0.87, "work_function_eV": 3.54, "moment_of_the_cell_μB": 0.56, "largest_move_of_a_slab_atom_Å": 1.31, "the_last_copy_is_bonded": "Ti to 4 Si and 1 Ti", "the_last_copy's_wavenumbers_cm-1": "147 219 244", "structure_Å": "Ti 1.65 4.30 0.46; Ti 0.69 11.02 1.13; Ti 5.34 11.55 0.52; Ti 8.09 8.79 0.53; Ti 3.87 2.29 0.53; Ti 10.39 6.88 0.46; Ti 5.47 6.87 1.13"}}, {"copies": 10, "per_nm²": 7.4, "mean_of_all_copies_eV": {"rev-vdW-DF2": -0.12, "r²SCAN+rVV10": -0.21, "optB88-vdW": -0.14, "RPBE": -0.15}, "in_rev-vdW-DF2": {"copies_by_their_bonds": {"Ti to 4 Si and 3 Ti": 5, "Ti to 4 Si and 1 Ti": 5}, "bonds_to_the_slab_Å": {"Ti–Si": "2.44 to 2.86", "Ti–Ti": "2.65 to 3.36"}, "to_the_nearest_other_copy_Å": "3.53 to 3.54", "mean_bader_charge_e": 0.93, "work_function_eV": 3.52, "moment_of_the_cell_μB": 3.22, "largest_move_of_a_slab_atom_Å": 1.27, "the_last_copy_is_bonded": "Ti to 4 Si and 1 Ti", "the_last_copy's_wavenumbers_cm-1": "206 214 238", "structure_Å": "Ti 4.12 2.04 0.44; Ti 10.48 6.69 0.44; Ti 5.14 11.32 0.44; Ti 7.81 9.00 0.44; Ti 5.54 6.38 1.37; Ti 1.45 4.36 0.44; Ti 1.84 -0.58 1.37; Ti 8.21 4.06 1.37; Ti 10.88 1.75 1.37; Ti 2.87 8.70 1.37"}}, {"copies": 12, "per_nm²": 8.8, "mean_of_all_copies_eV": {"rev-vdW-DF2": -0.05, "r²SCAN+rVV10": -0.14, "optB88-vdW": -0.01, "RPBE": -0.08}, "in_rev-vdW-DF2": {"copies_by_their_bonds": {"Ti to 2 Si and 1 Ti": 5, "Ti to 4 Si and 2 Ti": 5, "Ti to 2 Si and 2 Ti": 2}, "bonds_to_the_slab_Å": {"Ti–Si": "2.42 to 2.88", "Ti–Ti": "2.78 to 3.32"}, "to_the_nearest_other_copy_Å": "2.68 to 3.44", "contacts_of_bonding_length_between_copies": {"Ti–Ti": 19}, "mean_bader_charge_e": 0.6, "work_function_eV": 3.87, "moment_of_the_cell_μB": 2.89, "largest_move_of_a_slab_atom_Å": 0.32, "the_last_copy_is_bonded": "Ti to 2 Si and 1 Ti", "the_last_copy's_wavenumbers_cm-1": "146 183 217", "structure_Å": "Ti 10.80 3.10 1.51; Ti 10.11 0.51 1.72; Ti 2.03 10.55 1.59; Ti 4.26 2.21 0.61; Ti 1.56 4.67 0.71; Ti 8.25 9.43 0.75; Ti 1.75 7.77 1.72; Ti -0.86 7.17 0.75; Ti 5.43 11.47 0.71; Ti 4.22 8.81 1.51; Ti 1.13 1.17 1.59; Ti -0.74 9.94 1.71"}}, {"copies": 15, "per_nm²": 11.1, "each_further_copy_eV": {"rev-vdW-DF2": -0.06, "r²SCAN+rVV10": -0.2, "optB88-vdW": -0.03, "RPBE": -0.16, "range": "0.17 eV, 151% of their mean size (0.17 eV without RPBE)", "signs": "too near zero to tell"}, "mean_of_all_copies_eV": {"rev-vdW-DF2": -0.05, "r²SCAN+rVV10": -0.15, "optB88-vdW": -0.02, "RPBE": -0.1}, "in_rev-vdW-DF2": {"copies_by_their_bonds": {"Ti to 2 Si and 1 Ti": 7, "Ti to 4 Si and 2 Ti": 5, "Ti to 2 Si and 2 Ti": 3}, "bonds_to_the_slab_Å": {"Ti–Si": "2.46 to 2.83", "Ti–Ti": "2.82 to 3.35"}, "to_the_nearest_other_copy_Å": "2.71 to 3.06", "contacts_of_bonding_length_between_copies": {"Ti–Ti": 22}, "mean_bader_charge_e": 0.59, "work_function_eV": 4.0, "moment_of_the_cell_μB": 5.92, "largest_move_of_a_slab_atom_Å": 0.18, "the_last_copy_is_bonded": "Ti to 2 Si and 1 Ti", "the_last_copy's_wavenumbers_cm-1": "149 194 218", "structure_Å": "Ti 9.96 0.69 1.75; Ti 7.51 5.75 1.61; Ti -0.91 7.03 0.80; Ti 1.81 4.78 0.80; Ti 1.27 1.03 1.61; Ti 7.16 0.11 0.80; Ti 1.97 7.62 1.75; Ti 4.60 5.34 1.75; Ti -0.75 9.93 1.74; Ti 8.14 9.42 0.80; Ti 4.41 2.41 0.80; Ti 4.74 8.16 1.61; Ti 1.97 10.56 1.61; Ti 9.88 3.72 1.61; Ti 7.27 2.97 1.74"}}, {"copies": 17, "per_nm²": 12.5, "each_further_copy_eV": {"rev-vdW-DF2": 0.08, "r²SCAN+rVV10": 0.29, "optB88-vdW": 0.05, "RPBE": 0.34, "range": "0.29 eV, 153% of their mean size (0.24 eV without RPBE)", "signs": "agree"}, "mean_of_all_copies_eV": {"rev-vdW-DF2": -0.04, "r²SCAN+rVV10": -0.1, "optB88-vdW": -0.01, "RPBE": -0.05}, "in_rev-vdW-DF2": {"copies_by_their_bonds": {"Ti to 2 Si and 1 Ti": 7, "Ti to 4 Si and 2 Ti": 5, "Ti to 1 Si": 3, "Ti to 4 Si and 1 Ti": 2}, "bonds_to_the_slab_Å": {"Ti–Si": "2.46 to 3.06", "Ti–Ti": "2.68 to 3.15"}, "to_the_nearest_other_copy_Å": "2.63 to 3.08", "contacts_of_bonding_length_between_copies": {"Ti–Ti": 42}, "mean_bader_charge_e": 0.48, "work_function_eV": 3.86, "moment_of_the_cell_μB": 4.59, "largest_move_of_a_slab_atom_Å": 0.35, "the_last_copy_is_bonded": "Ti to 2 Si and 1 Ti", "the_last_copy's_wavenumbers_cm-1": "139 174 199", "structure_Å": "Ti 7.83 5.67 1.67; Ti 10.54 6.75 0.68; Ti 7.20 2.89 1.71; Ti 5.79 9.92 2.44; Ti 10.27 13.63 1.44; Ti 5.47 11.85 0.69; Ti 5.03 0.39 2.38; Ti 0.84 11.60 1.34; Ti 1.80 4.55 0.79; Ti 4.46 4.90 1.79; Ti 4.60 2.44 0.69; Ti 7.95 9.38 0.79; Ti 9.57 0.47 1.79; Ti 2.64 2.49 2.44; Ti 3.35 9.42 1.34; Ti 5.69 7.45 1.44; Ti 9.86 3.91 1.67"}}, {"copies": 20, "per_nm²": 14.7, "each_further_copy_eV": {"rev-vdW-DF2": -0.26, "r²SCAN+rVV10": -0.17, "optB88-vdW": -0.23, "RPBE": -0.17, "range": "0.09 eV, 43% of their mean size (0.09 eV without RPBE)", "signs": "agree"}, "mean_of_all_copies_eV": {"rev-vdW-DF2": -0.07, "r²SCAN+rVV10": -0.11, "optB88-vdW": -0.04, "RPBE": -0.06}, "in_rev-vdW-DF2": {"copies_by_their_bonds": {"Ti to 2 Si and 1 Ti": 5, "Ti to 4 Si and 2 Ti": 5, "Ti to 4 Si and 1 Ti": 5, "Ti to 1 Si": 5}, "bonds_to_the_slab_Å": {"Ti–Si": "2.59 to 2.82", "Ti–Ti": "2.69 to 3.01"}, "to_the_nearest_other_copy_Å": "2.72 to 2.80", "contacts_of_bonding_length_between_copies": {"Ti–Ti": 45}, "mean_bader_charge_e": 0.43, "work_function_eV": 3.7, "largest_move_of_a_slab_atom_Å": 0.29, "the_last_copy_is_bonded": "Ti to 4 Si and 1 Ti", "the_last_copy's_wavenumbers_cm-1": "162 192 205", "structure_Å": "Ti 4.24 4.88 1.83; Ti 8.12 9.35 0.71; Ti 8.81 4.76 1.36; Ti 3.47 9.39 1.36; Ti 1.57 7.20 1.83; Ti 6.91 2.57 1.83; Ti 7.09 0.08 0.71; Ti -0.92 7.03 0.71; Ti 1.75 4.72 0.71; Ti 4.42 2.40 0.71; Ti 9.58 0.25 1.83; Ti -1.10 9.52 1.83; Ti 5.01 0.38 2.44; Ti 2.34 2.70 2.44; Ti -0.33 5.01 2.44; Ti -0.22 2.43 1.36; Ti 2.44 0.12 1.36; Ti 8.71 7.33 2.44; Ti 6.04 9.65 2.44; Ti 6.14 7.07 1.36"}}, {"copies": 25, "per_nm²": 18.4, "each_further_copy_eV": {"rev-vdW-DF2": -0.08, "r²SCAN+rVV10": -0.08, "optB88-vdW": -0.07, "RPBE": -0.06, "range": "0.02 eV, of values near zero (0.01 eV without RPBE)", "signs": "agree"}, "mean_of_all_copies_eV": {"rev-vdW-DF2": -0.07, "r²SCAN+rVV10": -0.11, "optB88-vdW": -0.05, "RPBE": -0.06}, "in_rev-vdW-DF2": {"copies_by_their_bonds": {"Ti to 1 Si": 10, "Ti to 4 Si and 1 Ti": 5, "Ti to 4 Si and 2 Ti": 5, "Ti to 2 Si and 1 Ti": 5}, "bonds_to_the_slab_Å": {"Ti–Si": "2.58 to 2.84", "Ti–Ti": "2.67 to 3.02"}, "to_the_nearest_other_copy_Å": "2.69 to 2.78", "contacts_of_bonding_length_between_copies": {"Ti–Ti": 70}, "mean_bader_charge_e": 0.34, "work_function_eV": 3.55, "moment_of_the_cell_μB": 2.52, "largest_move_of_a_slab_atom_Å": 0.33, "the_last_copy_is_bonded": "Ti to 1 Si", "the_last_copy's_wavenumbers_cm-1": "149 164 208", "structure_Å": "Ti 0.74 11.64 1.30; Ti 1.69 4.65 0.75; Ti 4.37 2.33 0.75; Ti 0.29 0.34 2.96; Ti 4.16 4.79 1.90; Ti -0.46 4.87 2.48; Ti 4.88 0.23 2.48; Ti 9.33 2.65 2.96; Ti 1.32 9.61 2.96; Ti 1.49 7.11 1.90; Ti 6.83 2.47 1.90; Ti -1.18 9.43 1.90; Ti 9.50 0.15 1.90; Ti 3.99 7.29 2.96; Ti 6.66 4.97 2.96; Ti 8.75 4.69 1.30; Ti 3.41 9.32 1.30; Ti 10.73 6.97 0.75; Ti 5.39 11.61 0.75; Ti 6.08 7.00 1.30; Ti 8.06 9.29 0.75; Ti 8.58 7.19 2.48; Ti 5.91 9.51 2.48; Ti -0.29 2.37 1.30; Ti 2.21 2.55 2.48"}}], "denser_layers": "With 26 copies DFT's relaxations left no such layer: a copy rose out of contact with the slab (1 start). So the last row is where the search ended, and a real layer may saturate before or after it.", "unevenness": "In rev-vdW-DF2 these counts lie above patches of a thinner and a denser layer: 10 (0.25 eV a cell), 12 (0.95 eV a cell), 15 (0.84 eV a cell), 17 (1.03 eV a cell), 20 (0.31 eV a cell). Either the copies gather into islands, or the denser layer rebuilds the face, or the cell or the search missed a lower arrangement.", "whether_the_methods_agree_on_further_copies": {"margin_eV": 0.05, "on_each_member's_sign": {"agree": 5, "disagree": 0, "too_close_to_tell": 1}, "on_each_pair's_order": {"agree": 11, "disagree": 0, "too_close_to_tell": 4}}, "doubts": ["Some of these results are doubtful; see the notes after them."], "notes_on_the_results": {"doubts": ["The layer of 5 has a moment in r²SCAN+rVV10 that differs from rev-vdW-DF2's by over 2 μB, so that energy may include the slab's own magnetism.", "The layer of 10 has a moment in r²SCAN+rVV10 that differs from rev-vdW-DF2's by over 2 μB, so that energy may include the slab's own magnetism.", "The layer of 12 has a moment in r²SCAN+rVV10 and RPBE that differs from rev-vdW-DF2's by over 2 μB, so that energy may include the slab's own magnetism.", "The layer of 15 has a moment in r²SCAN+rVV10 and RPBE that differs from rev-vdW-DF2's by over 2 μB, so that energy may include the slab's own magnetism.", "The layer of 15 had the program's warning on its electronic state: unconfirmed state.", "The layer of 17 has a moment in r²SCAN+rVV10 and RPBE that differs from rev-vdW-DF2's by over 2 μB, so that energy may include the slab's own magnetism.", "The layer of 17 had the program's warning on its electronic state: unconfirmed state.", "The layer of 20 had the program's warning on its electronic state: changed order, unconfirmed state.", "The layer of 25 has a moment in r²SCAN+rVV10 and RPBE that differs from rev-vdW-DF2's by over 2 μB, so that energy may include the slab's own magnetism.", "With 7, 10 in the cell, atoms of the slab move by up to 1.3 Å, which the listed structures don't show. So those energies include a lifting of atoms or a rebuilding of the face, which wasn't searched for itself. They can lie several eV a cell above the lowest, so no further copy's energy is listed between such a row and the next."]}, "run_times": ["a search for a fragment's layers with the learned potential PET-MAD (120 atoms): 3,111 s on 16 vCPUs (Intel Xeon).", "anneals by molecular dynamics, and relaxations with a learned potential, and not DFT, 10 runs (91 to 116 atoms): 98 to 150 s each on one shared H100.", "relaxations with a learned potential, and not DFT, 10 runs (91 to 116 atoms): 1 to 2 s each on one shared H100.", "rev-vdW-DF2 relaxation of a slab in our DFT code, 37 runs (90 to 116 atoms): 51 to 1,945 s each on 16 vCPUs (AMD EPYC, Intel Xeon).", "rev-vdW-DF2 single point on a slab in our DFT code, with a search for lower electronic states, 7 runs (90 to 110 atoms): 31 to 709 s each on 16 vCPUs (AMD EPYC, Intel Xeon).", "r²SCAN+rVV10 single point on a slab in our DFT code, with a search for lower electronic states, 8 runs (90 to 110 atoms): 119 to 3,254 s each on 16 vCPUs (AMD EPYC, Intel Xeon).", "optB88-vdW single point on a slab in our DFT code, with a search for lower electronic states, 6 runs (90 to 110 atoms): 33 to 855 s each on 16 vCPUs (AMD EPYC, Intel Xeon).", "RPBE single point on a slab in our DFT code, with a search for lower electronic states, 6 runs (90 to 110 atoms): 44 to 555 s each on 16 vCPUs (AMD EPYC, Intel Xeon).", "rev-vdW-DF2 force constants of an adsorbate by finite differences in our DFT code, 9 runs (91 to 115 atoms): 88 to 403 s each on 16 vCPUs (AMD EPYC).", "rev-vdW-DF2 single point on a slab in our DFT code, with a search for lower electronic states, 4 runs (102 to 115 atoms): 246 to 6,016 s each on 32 vCPUs (AMD EPYC, Intel Xeon).", "r²SCAN+rVV10 single point on a slab in our DFT code, with a search for lower electronic states, 5 runs (102 to 115 atoms): 666 to 3,881 s each on 32 vCPUs (AMD EPYC, Intel Xeon).", "optB88-vdW single point on a slab in our DFT code, with a search for lower electronic states, 4 runs (102 to 115 atoms): 289 to 1,395 s each on 32 vCPUs (AMD EPYC, Intel Xeon).", "RPBE single point on a slab in our DFT code, with a search for lower electronic states, 4 runs (102 to 115 atoms): 226 to 507 s each on 32 vCPUs (AMD EPYC, Intel Xeon)."]}